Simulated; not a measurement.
{"formula": "NbOsTe4", "space_group": "Pmn2_1", "property": "Bader charges", "method": {"name": "r²SCAN+rVV10, with Bader's analysis of the density", "program": "our DFT code", "known_error": "In our tests on over 100 crystals, our DFT code's and VASP's mean charges of an element differed by 0.01 e in the median, and by about 0.3 e at most, in perchlorates, where our DFT code's match a calculation with all the electrons."}, "notes": ["Sites are numbered by element in the order of the structure's list, and are given only where an element's atoms differ by 0.05 e or more.", "A Bader charge is not an oxidation state: in a salt it's usually smaller, and in an alloy it also counts how the atoms share the space.", "Our own script averages the atoms' charges, and gives any maximum of the density on a bond between two like atoms of a non-metal or metalloid to those atoms.", "Electrons between the atoms, as in an electride, count as an atom's unless the density has a maximum there.", "The values leave out spin–orbit coupling."], "values": {"mean_charges_e": {"Os": -0.34, "Nb": 1.29, "Te": -0.24}, "charges_of_unlike_sites_e": {"Te1": 0.06, "Te2": -0.36, "Te3": -0.55, "Te4": -0.35, "Te5": -0.55, "Te6": -0.11, "Te7": 0.08, "Te8": -0.12}, "mean_basin_volumes_Å3": {"Os": 18.7, "Nb": 14.5, "Te": 30.8}}, "structure": {"cell": {"a": 3.772, "b": 12.467, "c": 13.303}, "sites": [["Os", "2a", 0, 0.0368, 0], ["Os", "2a", 0, 0.2687, 0.4857], ["Nb", "2a", 0, 0.5526, 0.0036], ["Nb", "2a", 0, 0.7823, 0.4864], ["Te", "2a", 0, 0.0715, 0.3942], ["Te", "2a", 0, 0.1689, 0.8421], ["Te", "2a", 0, 0.3424, 0.1032], ["Te", "2a", 0, 0.3975, 0.6476], ["Te", "2a", 0, 0.5725, 0.3911], ["Te", "2a", 0, 0.6906, 0.8482], ["Te", "2a", 0, 0.8398, 0.09], ["Te", "2a", 0, 0.9243, 0.6373]], "relaxed_in": "r²SCAN+rVV10", "starting_structure": "a calculated one from the Materials Project"}, "ground_state": {"method": "r²SCAN+rVV10", "program": "our DFT code", "energy_above_hull_meV_per_atom": 20, "magnetic_order": "none"}, "run_times": {"this_property": ["Our DFT code, r²SCAN+rVV10 single point with Bader charges (24 atoms, 144 k-points): 79 s on 16 vCPUs (AMD EPYC)."]}}